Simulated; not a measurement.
{"series": "A metal's adatom takes a ligand from the terrace and desorbs (the metal and its face: Ir on Ir(111); the element that it takes: Cl; its other ligands, which are O atoms: 0; the atoms of that element on the cell's terrace: 6)", "what_changes": "the atoms of that element that it already has", "about": "These values are gathered from the members' own records, and the series may have further members that aren't given here. A pair of members is compared in the methods that have both. The methods disagree on it if two put it in opposite orders, each by more than any stated margin, and it's otherwise too close to tell if one is within that margin. Signs are counted likewise. A percentage is null where the mean size is within the margin. Agreement between methods doesn't show that they're right.", "quantities": [{"quantity": "the barrier to the ligand's uptake, from the lowest earlier minimum, in eV", "methods_and_checks": ["Plane-wave PAW DFT on slabs in the DFT code, with no zero-point terms. A learned potential proposed the structures, r²SCAN+rVV10 converged them, and any other method is a single point on those. This sort of step hasn't been checked against measurements. In a related check of 14 measured bonds of H, O, Cl and I atoms to metals, r²SCAN+rVV10 overbound by a mean 12% (28% in the four with a halogen), where RPBE erred by 5%. RPBE has no dispersion term, so can put a state that dispersion binds, as it does a large adsorbed molecule, far too high. The methods' agreement is therefore also counted without it. Each member's path starts from just one arrangement. So a difference of several tenths of an eV, or as much as a barrier itself, may only reflect the side from which the ligand comes, or a missed path."], "members": [{"member": "2", "note": "Its own record lists a doubt. Its saddle is very loose, or another motion's. At the barrier's saddle another adsorbed Cl moves most. The new bond forms over another saddle than the barrier's, which r²SCAN+rVV10 puts at +0.17 eV from the surface before the step.", "r²SCAN+rVV10": 0.25, "rev-vdW-DF2": 0.21, "RPBE": 0.18}, {"member": "3", "note": "Its own record lists a doubt. Its path ends 0.53 eV above the lowest adsorbed product found.", "r²SCAN+rVV10": 0.49, "rev-vdW-DF2": 0.49, "RPBE": 0.6}], "agreement": {"margin": 0.03, "all methods but RPBE": {"on_each_member's_sign": {"agree": 2, "disagree": 0}, "on_each_pair's_order": {"agree": 1, "disagree": 0}}, "all methods": {"on_each_member's_sign": {"agree": 2, "disagree": 0}, "on_each_pair's_order": {"agree": 1, "disagree": 0}}, "rev-vdW-DF2 against r²SCAN+rVV10": {"on_each_member's_sign": {"agree": 2, "disagree": 0}, "on_each_pair's_order": {"agree": 1, "disagree": 0}, "mean_difference": -0.02, "mean_absolute_difference_as_percent_of_the_mean_size": 5.4, "mean_absolute_difference_in_changes_between_members_as_percent_of_their_mean_size": 16.7}, "RPBE against r²SCAN+rVV10": {"on_each_member's_sign": {"agree": 2, "disagree": 0}, "on_each_pair's_order": {"agree": 1, "disagree": 0}, "mean_difference": 0.02, "mean_absolute_difference_as_percent_of_the_mean_size": 24.3, "mean_absolute_difference_in_changes_between_members_as_percent_of_their_mean_size": 75.0}}}, {"quantity": "the reaction energy of the ligand's uptake, to the lowest adsorbed product found, in eV", "methods_and_checks": ["Plane-wave PAW DFT on slabs in the DFT code, with no zero-point terms. A learned potential proposed the structures, r²SCAN+rVV10 converged them, and any other method is a single point on those. This sort of step hasn't been checked against measurements. In a related check of 14 measured bonds of H, O, Cl and I atoms to metals, r²SCAN+rVV10 overbound by a mean 12% (28% in the four with a halogen), where RPBE erred by 5%. RPBE has no dispersion term, so can put a state that dispersion binds, as it does a large adsorbed molecule, far too high. The methods' agreement is therefore also counted without it."], "members": [{"member": "2", "note": "Its own record lists a doubt.", "r²SCAN+rVV10": -0.32, "rev-vdW-DF2": -0.33, "RPBE": -0.4}, {"member": "3", "note": "Its own record lists a doubt.", "r²SCAN+rVV10": -0.08, "rev-vdW-DF2": -0.01, "RPBE": 0.3}], "agreement": {"margin": 0.03, "all methods but RPBE": {"on_each_member's_sign": {"agree": 1, "disagree": 0, "too_close_to_tell": 1}, "on_each_pair's_order": {"agree": 1, "disagree": 0}}, "all methods": {"on_each_member's_sign": {"agree": 1, "disagree": 1}, "on_each_pair's_order": {"agree": 1, "disagree": 0}}, "rev-vdW-DF2 against r²SCAN+rVV10": {"on_each_member's_sign": {"agree": 1, "disagree": 0, "too_close_to_tell": 1}, "on_each_pair's_order": {"agree": 1, "disagree": 0}, "mean_difference": 0.03, "mean_absolute_difference_as_percent_of_the_mean_size": 20.0, "mean_absolute_difference_in_changes_between_members_as_percent_of_their_mean_size": 33.3}, "RPBE against r²SCAN+rVV10": {"on_each_member's_sign": {"agree": 1, "disagree": 1}, "on_each_pair's_order": {"agree": 1, "disagree": 0}, "mean_difference": 0.15, "mean_absolute_difference_as_percent_of_the_mean_size": 115.0, "mean_absolute_difference_in_changes_between_members_as_percent_of_their_mean_size": 191.7}}}, {"quantity": "the desorption energy of the lowest adsorbed product found, in eV", "methods_and_checks": ["Plane-wave PAW DFT on slabs in the DFT code, with no zero-point terms. A learned potential proposed the structures, r²SCAN+rVV10 converged them, and any other method is a single point on those. This sort of step hasn't been checked against measurements. In a related check of 14 measured bonds of H, O, Cl and I atoms to metals, r²SCAN+rVV10 overbound by a mean 12% (28% in the four with a halogen), where RPBE erred by 5%. RPBE has no dispersion term, so can put a state that dispersion binds, as it does a large adsorbed molecule, far too high. The methods' agreement is therefore also counted without it."], "members": [{"member": "2", "note": "Its own record lists a doubt.", "r²SCAN+rVV10": 4.61, "rev-vdW-DF2": 4.35, "RPBE": 2.46}, {"member": "3", "note": "Its own record lists a doubt.", "r²SCAN+rVV10": 4.6, "rev-vdW-DF2": 4.21, "RPBE": 1.57}], "agreement": {"margin": 0.03, "all methods but RPBE": {"on_each_member's_sign": {"agree": 2, "disagree": 0}, "on_each_pair's_order": {"agree": 0, "disagree": 0, "too_close_to_tell": 1}}, "all methods": {"on_each_member's_sign": {"agree": 2, "disagree": 0}, "on_each_pair's_order": {"agree": 0, "disagree": 0, "too_close_to_tell": 1}}, "rev-vdW-DF2 against r²SCAN+rVV10": {"on_each_member's_sign": {"agree": 2, "disagree": 0}, "on_each_pair's_order": {"agree": 0, "disagree": 0, "too_close_to_tell": 1}, "mean_difference": -0.325, "mean_absolute_difference_as_percent_of_the_mean_size": 7.1, "mean_absolute_difference_in_changes_between_members_as_percent_of_their_mean_size": null}, "RPBE against r²SCAN+rVV10": {"on_each_member's_sign": {"agree": 2, "disagree": 0}, "on_each_pair's_order": {"agree": 0, "disagree": 0, "too_close_to_tell": 1}, "mean_difference": -2.59, "mean_absolute_difference_as_percent_of_the_mean_size": 56.2, "mean_absolute_difference_in_changes_between_members_as_percent_of_their_mean_size": null}}}, {"quantity": "the reaction energy, to the product in the gas, in eV", "methods_and_checks": ["Plane-wave PAW DFT on slabs in the DFT code, with no zero-point terms. A learned potential proposed the structures, r²SCAN+rVV10 converged them, and any other method is a single point on those. This sort of step hasn't been checked against measurements. In a related check of 14 measured bonds of H, O, Cl and I atoms to metals, r²SCAN+rVV10 overbound by a mean 12% (28% in the four with a halogen), where RPBE erred by 5%. RPBE has no dispersion term, so can put a state that dispersion binds, as it does a large adsorbed molecule, far too high. The methods' agreement is therefore also counted without it."], "members": [{"member": "2", "note": "Its own record lists a doubt.", "r²SCAN+rVV10": 4.29, "rev-vdW-DF2": 4.02, "RPBE": 2.06}, {"member": "3", "note": "Its own record lists a doubt.", "r²SCAN+rVV10": 4.52, "rev-vdW-DF2": 4.2, "RPBE": 1.87}], "agreement": {"margin": 0.03, "all methods but RPBE": {"on_each_member's_sign": {"agree": 2, "disagree": 0}, "on_each_pair's_order": {"agree": 1, "disagree": 0}}, "all methods": {"on_each_member's_sign": {"agree": 2, "disagree": 0}, "on_each_pair's_order": {"agree": 0, "disagree": 1}}, "rev-vdW-DF2 against r²SCAN+rVV10": {"on_each_member's_sign": {"agree": 2, "disagree": 0}, "on_each_pair's_order": {"agree": 1, "disagree": 0}, "mean_difference": -0.295, "mean_absolute_difference_as_percent_of_the_mean_size": 6.7, "mean_absolute_difference_in_changes_between_members_as_percent_of_their_mean_size": 21.7}, "RPBE against r²SCAN+rVV10": {"on_each_member's_sign": {"agree": 2, "disagree": 0}, "on_each_pair's_order": {"agree": 0, "disagree": 1}, "mean_difference": -2.44, "mean_absolute_difference_as_percent_of_the_mean_size": 55.4, "mean_absolute_difference_in_changes_between_members_as_percent_of_their_mean_size": 182.6}}}]}